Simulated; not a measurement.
{"formula": "Hf2CP", "space_group": "P6_3/mmc", "property": "Bader charges", "method": {"name": "r²SCAN, with Bader's analysis of the density", "program": "our DFT code", "known_error": "In our tests on over 100 crystals, our DFT code's and VASP's mean charges of an element differed by 0.01 e in the median, and by about 0.3 e at most, in perchlorates, where our DFT code's match a calculation with all the electrons."}, "notes": ["A Bader charge is not an oxidation state: in a salt it's usually smaller, and in an alloy it also counts how the atoms share the space.", "Our own script averages the atoms' charges, and gives any maximum of the density on a bond between two like atoms of a non-metal or metalloid to those atoms.", "Electrons between the atoms, as in an electride, count as an atom's unless the density has a maximum there.", "The values leave out spin–orbit coupling."], "values": {"mean_charges_e": {"Hf": 1.91, "C": -2.19, "P": -1.62}, "mean_basin_volumes_Å3": {"Hf": 12.2, "C": 14.9, "P": 21.4}}, "structure": {"cell": {"a": 3.422, "c": 11.964}, "sites": [["Hf", "4f", "1/3", "2/3", 0.6046], ["C", "2a", 0, 0, 0], ["P", "2c", "1/3", "2/3", 0.25]], "relaxed_in": "r²SCAN", "starting_structure": "a calculated one, made by putting other elements into a structure from the Materials Project or the Crystallography Open Database and relaxing it with the learned potential PET-OMat"}, "ground_state": {"method": "r²SCAN", "program": "our DFT code", "energy_above_hull_meV_per_atom": 25, "magnetic_order": "none"}, "run_times": {"this_property": ["Our DFT code, r²SCAN single point with Bader charges (8 atoms, 1,125 k-points): 24 s on 4 vCPUs (AMD EPYC)."]}}